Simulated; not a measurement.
{"formula": "LuCo2Ge2", "space_group": "I4/mmm", "property": "vacancy", "of": {"defect": "Lu vacancy", "charge": 0}, "method": {"name": "r²SCAN supercell, relaxed in a fixed cell", "program": "dft", "known_error": "In 25 pure metals the vacancy's energy was 0.3 eV from the measured one on average and up to 1.1 eV off; no alloy or metallic compound was checked, and of magnetic compounds only two oxides, whose O vacancies were 0.3 and 0.9 eV too high."}, "notes": ["It is in an antiferromagnetic supercell of 80 atoms that repeats every 11.0 Å.", "In the compound the chemical potential of Lu is at most its element's, and wherever it is lower, the vacancy costs less by as much."], "caution": "The crystal's structure or ground state is in some doubt; see the notes after the results.", "values": {"formation_energy_with_its_atom_put_in_its_element_eV": 3.78, "the_same_with_no_atom_moved_eV": 3.92, "element_as": "hcp Lu (space group P6_3/mmc, ferromagnetic in r²SCAN, unlike the real metal; the moments lower that metal by about 25 meV per Lu atom)", "change_of_net_moment_muB": 0.0}, "structure": {"cell": {"a": 3.892, "c": 9.997}, "sites": [["Lu", "2a", 0, 0, 0], ["Co", "4d", 0, 0.5, 0.25], ["Ge", "4e", 0, 0, 0.3745]], "relaxed_in": "r²SCAN", "starting_structure": "a calculated one from the Materials Project"}, "ground_state": {"method": "r²SCAN", "program": "dft", "energy_above_hull_meV_per_atom": 0, "magnetic_order": "antiferromagnetic"}, "notes_on_the_results": {"notes": ["Relaxing moves the nearest atoms: 8 Ge by 0.06 Å inwards; 8 Co by 0.04 Å outwards.", "A learned potential (PET-OMat) gave DFT its first guess, and found no other low minimum by pushing the atoms around this vacancy.", "The remaining notes are on the crystal's structure and ground state.", "DFT often gives a metal weak moments that the real one lacks, so this one's may not be real."]}, "run_times": {"this_property": ["The learned potential PET-OMat, relaxations of a supercell with a vacancy (79 atoms, 1 defect position): 33 s on 16 vCPUs (AMD EPYC).", "r²SCAN relaxation in a fixed cell, 2 runs (16 k-points, spin-polarised, 4 steps): 91 s (79 atoms) and 1.9 min (80 atoms) on 16 vCPUs (AMD EPYC).", "r²SCAN single point, 3 runs (spin-polarised): from 19 s (10 atoms, 1,176 k-points) to 5.3 min (79 atoms, 147 k-points) on 16 vCPUs (AMD EPYC), summing to 7.1 min.", "r²SCAN single point (10 atoms, 128 k-points, spin-polarised): 12 s on 4 vCPUs (AMD EPYC).", "Together these used 3.0 vCPU-hours.", "Its runs, timed or not, include those on the perfect crystal, but not any shared ones behind its element's energy."]}}